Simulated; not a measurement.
{"formula": "CaHPO3·H2O", "space_group": "P2_1/c", "property": "one free layer's structure and bands, and the energy to peel it off the crystal", "method": {"name": "r²SCAN+rVV10, with HSE06 for the gap that is marked so", "program": "dft", "known_error": "In our tests its exfoliation energies lay within the wide scatter of measurements for three crystals and 35% under the one measurement for a fourth, the gaps of 11 monolayers were on average a fifth narrower than tunnelling spectra give on a substrate (which itself narrows them), and the ionisation energies of three dichalcogenides were within 0.15 eV of the usual values on a substrate, so that with the narrow gaps their affinities came out 0.4 to 0.6 eV too large, while wide-gap BN's ionisation energy was 1.5 eV too small. Those tests were all without HSE06."}, "notes": ["The layers touch through hydrogen atoms and may be held by hydrogen bonds, which hold none of the crystals in our tests.", "The layer's values leave out spin–orbit coupling.", "The shortest contact between the crystal's layers is H–O.", "The layer was relaxed with about 14 Å of vacuum between its images, keeping its symmetry, and wasn't tested for distortions or unstable vibrations. Its cell is converged to about 0.3% by its stress, with any steps made between relaxations in fixed cells.", "The space group and the ground state are the bulk crystal's, as are the sizes of the errors in the later notes, though their warnings about the method hold for the layer too.", "The remaining notes are on the crystal's structure and ground state.", "The gap in r²SCAN+rVV10 is typically 20 to 30% too narrow, by our tests."], "caution": "Some of these results are doubtful; see the notes after them.", "values": {"exfoliation_energy_meV_per_Å2": 23.3, "exfoliation_energy_meV_per_atom": 34, "exfoliation_energy_without_relaxing_the_layer_meV_per_Å2": 41.0, "layer_band_gap_eV": 6.85, "layer_gap_is_direct": true, "layer_valence_top_at": "Γ", "layer_conduction_bottom_at": "Γ", "layer_band_gap_hse06_eV": 7.58, "layer_ionisation_energy_eV": 7.5, "layer_electron_affinity_eV": 0.65, "layer_magnetic_order": "none", "layer_thickness_between_outermost_nuclei_Å": 5.74, "layer_strain_when_freed_percent": {"least": -1.6, "greatest": 0.6}, "layer_spacing_in_the_crystal_Å": 7.07, "shortest_contact_between_layers_Å": 1.75}, "structure": {"free_layer": {"layer_group_in_its_standard_setting": "p2_1/b11", "cell": {"a": 6.561, "b": 7.951, "gamma": 90.0}, "columns": ["element", "x", "y", "height_Å"], "atoms": [["Ca", 0.1337, 0.3144, -0.707], ["Ca", 0.3663, 0.8144, -0.707], ["Ca", 0.6337, 0.1856, 0.707], ["Ca", 0.8663, 0.6856, 0.707], ["H", 0.732, 0.3926, -2.87], ["H", 0.768, 0.8926, -2.87], ["H", 0.2227, 0.0386, -2.697], ["H", 0.2773, 0.5386, -2.697], ["H", 0.066, 0.6062, -2.331], ["H", 0.434, 0.1062, -2.331], ["H", 0.566, 0.8938, 2.331], ["H", 0.934, 0.3938, 2.331], ["H", 0.7227, 0.4614, 2.697], ["H", 0.7773, 0.9614, 2.697], ["H", 0.232, 0.1074, 2.87], ["H", 0.268, 0.6074, 2.87], ["P", 0.6353, 0.4365, -1.671], ["P", 0.8647, 0.9365, -1.671], ["P", 0.1353, 0.0635, 1.671], ["P", 0.3647, 0.5635, 1.671], ["O", 0.1367, 0.5026, -2.578], ["O", 0.3633, 0.0026, -2.578], ["O", 0.5351, 0.6064, -1.857], ["O", 0.9649, 0.1064, -1.857], ["O", 0.0181, 0.796, -1.341], ["O", 0.4819, 0.2959, -1.341], ["O", 0.7012, 0.9363, -0.561], ["O", 0.7988, 0.4363, -0.561], ["O", 0.2012, 0.5637, 0.561], ["O", 0.2988, 0.0637, 0.561], ["O", 0.5181, 0.704, 1.341], ["O", 0.9819, 0.2041, 1.341], ["O", 0.0351, 0.8936, 1.857], ["O", 0.4649, 0.3936, 1.857], ["O", 0.6367, 0.9974, 2.578], ["O", 0.8633, 0.4974, 2.578]], "relaxed_in": "r²SCAN+rVV10"}, "bulk_crystal": {"cell": {"a": 7.52, "b": 6.67, "c": 7.904, "beta": 109.88}, "sites": [["Ca", "4e", 0.1075, 0.1333, 0.3486], ["H", "4e", 0.3132, 0.0549, 0.7182], ["H", "4e", 0.3955, 0.7311, 0.5146], ["H", "4e", 0.4984, 0.0888, 0.6749], ["P", "4e", 0.2272, 0.6391, 0.5119], ["O", "4e", 0.067, 0.704, 0.9556], ["O", "4e", 0.1803, 0.0211, 0.8635], ["O", "4e", 0.2616, 0.559, 0.7], ["O", "4e", 0.3604, 0.1032, 0.6244]], "relaxed_in": "r²SCAN+rVV10", "starting_structure": "a measured one from the Crystallography Open Database"}}, "ground_state": {"method": "r²SCAN+rVV10", "program": "dft", "energy_above_hull_meV_per_atom": 18, "magnetic_order": "none"}, "notes_on_the_results": {"notes": ["The layer changes its shape when it's freed, with atoms moving by up to 1.5 Å.", "Where the edges lie is less sure than the gap, since other valleys may come close.", "In HSE06, by the DFT code, at the same positions and without spin–orbit coupling, the layer's gap is 7.58 eV, direct or nearly so. The crystal's gap in HSE06 is 8.11 eV.", "The lowest empty level lies so near the vacuum's that it may be a diffuse state, which spreads out from the layer's faces. Its depth, and so the gap and the affinity, can depend much on the functional."]}, "run_times": {"this_property": ["r²SCAN+rVV10 single point, 20 runs (36 atoms): from 7 s to 14 s (both of those: 48 k-points) on 16 vCPUs (AMD EPYC), summing to 3.4 min.", "r²SCAN+rVV10 relaxation in a fixed cell, 9 runs (36 atoms): from 14 s (48 k-points, 9 steps) to 33 s (12 k-points, cell with vacuum, 16 steps) on 16 vCPUs (AMD EPYC), summing to 2.8 min.", "r²SCAN+rVV10 single point with band energies, 2 runs (36 atoms, 12 k-points, cell with vacuum): 13 s (bands at 10 k-points) and 32 s (bands at 38 k-points) on 16 vCPUs (AMD EPYC).", "HSE06 single point (36 atoms, 9 k-points, cell with vacuum): 29 s on 32 vCPUs (AMD EPYC).", "HSE06 single point with band energies (36 atoms, 20 k-points, bands at 1 k-point): 26 s on 16 vCPUs (AMD EPYC).", "Together these used 2.2 vCPU-hours."]}}